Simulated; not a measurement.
{"formula": "TeO2", "space_group": "Pmc2_1", "property": "orbital make-up of the electronic states", "method": {"name": "r²SCAN+rVV10, with Löwdin's projections of the states", "program": "our DFT code", "known_error": "In our tests on 61 crystals, our DFT code and VASP agreed within 0.05 eV on a centre and 1 point on a share nine times in ten, but another choice of orbitals often changes a share by 10 to 60% of itself, and typically moves a centre by 0.1 eV, or by 0.3 for an early metal's d and 0.7 for a metal's p."}, "notes": ["Our DFT code projects the states on free atoms' orbitals, made orthogonal by Löwdin's method, and our own script averages over energy, so counts and shares are approximate.", "A shell's centre is the mean energy of the middle 80% of its filled states, over all its element's atoms, and its marks are the means around their 10% and 90% points. Its count includes its share of the bonds, so a formally empty shell has one too.", "What a shell has below the lowest energy that is counted, as in the 2s bands of N, O and F, is left out, so its count can be short.", "Energies are from the valence-band top, and states are counted down to −12 eV, or −17 for Te 5s. A shell may have gaps between its marks, so its centre is a mean and needn't be a level. Weight in a distant band can pull a mark far out, and the centre too.", "The shares of the highest filled and the lowest empty state are means over any states that are degenerate with them. Those within 0.3 eV can differ, since a flatter band nearby can outweigh that state.", "The rest of the states lies in shells that aren't named, such as most elements' outer s, or in no orbital, as between the atoms.", "These states are calculated without spin–orbit coupling, which would split Te 5p.", "The remaining notes are on the crystal's structure and ground state.", "The gap in r²SCAN+rVV10 is typically 20 to 30% too narrow, by our tests."], "structure": {"cell": {"a": 5.342, "b": 4.349, "c": 7.773}, "sites": [["Te", "2a", 0, 0.1172, 0], ["Te", "2b", 0.5, 0.2818, 0.3622], ["O", "2a", 0, 0.2174, 0.2323], ["O", "2b", 0.5, 0.3068, 0.921], ["O", "4c", 0.2494, 0.2017, 0.5375]], "relaxed_in": "r²SCAN+rVV10", "starting_structure": "a calculated one from the Alexandria database"}, "values": {"filled_shells": {"Te 5s": {"electrons_per_atom": 1.4, "centre_eV": -8.26, "lower_mark_eV": -11.1, "upper_mark_eV": -1.2}, "Te 5p": {"electrons_per_atom": 1.9, "centre_eV": -4.46, "lower_mark_eV": -6.7, "upper_mark_eV": -1.4}, "O 2p": {"electrons_per_atom": 5.0, "centre_eV": -2.83, "lower_mark_eV": -6.7, "upper_mark_eV": -0.8}}, "shares_within_0.3_eV_of_the_valence_band_top_percent": {"O 2p": 75, "Te 5s": 13, "Te 5p": 9, "the rest": 3}, "shares_within_0.3_eV_of_the_conduction_band_bottom_percent": {"Te 5p": 65, "O 2p": 22, "the rest": 12}, "shares_of_the_highest_filled_state_percent": {"O 2p": 75, "Te 5s": 13, "Te 5p": 10, "the rest": 2}, "shares_of_the_lowest_empty_state_percent": {"Te 5p": 64, "O 2p": 24, "the rest": 12}}, "ground_state": {"method": "r²SCAN+rVV10", "program": "our DFT code", "energy_above_hull_meV_per_atom": 41, "magnetic_order": "none"}, "notes_on_the_results": {"notes": ["The remaining notes are on the crystal's structure and ground state.", "The crystal lies 41 meV per atom above another structure of this formula, a measured one (COD 1530871) in space group P4_32_12, whose strongest bonds, judged by their lengths, form a three-dimensional network."]}, "run_times": {"this_property": ["Our DFT code, r²SCAN+rVV10 single point with density of states (12 atoms, 120 k-points, 1,001-point k-mesh for the density of states): 21 s on 16 vCPUs (AMD EPYC)."]}}